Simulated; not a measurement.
{"formula": "Zr3GeP", "space_group": "Cmcm", "property": "relaxed structure and formation energy", "method": {"name": "r²SCAN", "program": "dft", "known_error": "On compounds other than oxides and halides in our tests, it missed measured formation enthalpies by 0.06 eV per atom and volumes by 1.6% on average. Its competing phases and elements may have used any of our builds. Put on one zero, their energies agreed within 0.13 meV per atom in nine of ten, but about one magnetic run in fifty ended in another state."}, "notes": ["A learned potential took the relaxation's first steps, and DFT finished it. No distortion of lower symmetry was looked for, except any that an order of spins or orbitals brings, so the crystal may be unstable against one.", "The hull is built from a list of measured and predicted phases of these elements, in the same method. Most of those were relaxed by a learned potential and then loosely by DFT, which in a few left the potential's cell as it was.", "In our tests the cohesive energies of 22 transition metals missed by 0.4 eV per atom on average, and a compound carries its elements' errors in proportion.", "The states at the Fermi level are averaged over about 0.1 eV.", "A label such as Zr1 counts that element's sites, in the structure's order.", "Our list of phases has no other structure of this formula, so none was compared."], "structure": {"cell": {"a": 3.736, "b": 11.469, "c": 9.379}, "sites": [["Zr", "4c", 0, 0.07, 0.25], ["Zr", "8f", 0, 0.3574, 0.0645], ["Ge", "4c", 0, 0.7452, 0.25], ["P", "4a", 0, 0, 0]], "relaxed_in": "r²SCAN", "before_relaxation": {"source": "a calculated one from the Open Quantum Materials Database", "space_group": "Cmcm", "cell": {"a": 3.746, "b": 11.461, "c": 9.402}, "sites": [["Zr", "4c", 0, 0.0694, 0.25], ["Zr", "8f", 0, 0.3568, 0.0632], ["Ge", "4c", 0, 0.746, 0.25], ["P", "4a", 0, 0, 0]]}}, "values": {"formation_energy_eV_per_atom": -1.063, "energy_above_hull_meV_per_atom": 78, "cohesive_energy_eV_per_atom": 5.93, "band_gap_eV": 0.0, "states_at_fermi_level_per_eV_per_atom": 0.66, "unenhanced_sommerfeld_coefficient_mJ_per_K2_per_mol_of_atoms": 1.55, "density_g_per_cm3": 6.24, "volume_Å3_per_atom": 20.09, "magnetic_order": "none", "dimensions_of_bonding": 3, "is_polar": false, "nearest_neighbours_Å": {"Zr–P": 2.48, "Zr–Ge": 2.74}, "neighbours": {"Zr1": "2 P at 2.48 Å (142° apart), 2 Ge at 2.74 Å and 12 Zr at 3.53 to 3.74 Å [1 more Ge at 3.73 Å]", "Zr2": "2 P at 2.56 Å (94° apart), 3 Ge (2 at 2.86 and 1 at 3.18 Å) and 11 Zr at 3.32 to 3.74 Å", "Ge": "8 Zr (2 at 2.74, 4 at 2.86 and 2 at 3.18 Å)", "P": "6 Zr (2 at 2.48 and 4 at 2.56 Å) [PZr₆ octahedron, angles 86 to 94°]"}, "shortest_distances_of_other_pairs_Å": {"Ge–Ge": 3.74}, "lowest_mixture_of_other_formulas": [{"formula": "Zr3Ge2", "space_group": "P4/mbm", "share_of_atoms": 0.5, "formation_energy_eV_per_atom": -0.894, "structure_is_by_analogy": true}, {"formula": "Zr3P2", "space_group": "Pnma", "share_of_atoms": 0.5, "formation_energy_eV_per_atom": -1.387, "structure_is_by_analogy": true}], "energy_above_that_mixture_meV_per_atom": 78}, "notes_on_the_results": {"notes": ["The formation energy is relative to ω-Zr (lower in r²SCAN than its usual form), diamond Ge and black P (measured enthalpies usually start from red P or else from white P, which lies higher).", "No lower state came from starting with parallel or opposed spins. The first, coarse run had moments, which died in the relaxation."]}, "run_times": {"relaxation_and_ground_state": ["The learned potential PET-MAD, first guess at the structure, which DFT may not use (10 atoms): 12 s on 4 vCPUs (AMD EPYC).", "r²SCAN single point, 9 runs (10 atoms): from 14 s (192 k-points, light settings) to 39 s (160 k-points, spin-polarised, light settings) on 4 vCPUs (Intel Xeon), summing to 4.1 min.", "r²SCAN single point, 3 runs (spin-polarised, light settings): from 12 s (10 atoms, 160 k-points) to 53 s (20 atoms, 96 k-points) on 16 vCPUs (Intel Xeon), summing to 95 s.", "r²SCAN relaxation, 2 runs (10 atoms, 192 k-points, spin-polarised): 44 s (7 steps) and 60 s (8 steps) on 16 vCPUs (Intel Xeon).", "r²SCAN single point with band energies (10 atoms, 288 k-points, bands at 187 k-points): 11 s on 16 vCPUs (Intel Xeon).", "Together these used 73 vCPU-minutes."]}}